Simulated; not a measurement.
{"formula": "KInSe2", "space_group": "C2/c", "property": "relaxed structure and ground state", "method": {"name": "RPBE", "program": "dft", "in_general": "The crystal is relaxed with density functional theory in a plane-wave PAW code, using RPBE, a GGA functional, with spin. DFT starts from a learned potential's guess (PET-MAD or PET-OMat) where that lies near the starting structure, and from the starting structure too where the guess goes far. A few collinear magnetic orders are tried wherever a moment survives, and the relaxation keeps the starting symmetry unless such an order lowers it. All this is at 0 K, for perfectly ordered crystals, without zero-point energy, spin–orbit coupling, a Hubbard U or long-range dispersion forces."}, "values": {"volume_Å3_per_atom": 35.92, "density_g_per_cm3": 3.6, "formation_energy_eV_per_atom": -0.898, "band_gap_eV": 1.49, "least_direct_gap_eV": 1.49, "magnetic_order": "none"}, "structure": {"cell": {"a": 11.949, "b": 11.928, "c": 16.399, "beta": 100.38}, "sites": [["K", "8f", 0.0126, 0.1659, 0.3909], ["K", "8f", 0.1994, 0.4578, 0.1176], ["In", "8f", 0.1027, 0.1878, 0.6586], ["In", "8f", 0.1443, 0.4346, 0.8413], ["Se", "4e", 0, 0.4263, 0.25], ["Se", "4e", 0, 0.9453, 0.25], ["Se", "8f", 0.0327, 0.3244, 0.9417], ["Se", "8f", 0.1939, 0.0503, 0.5609], ["Se", "8f", 0.24, 0.1914, 0.2474]], "relaxed_in": "RPBE", "starting_structure": "a measured one from the Crystallography Open Database", "before_relaxation": {"space_group": "C2/c", "cell": {"a": 11.414, "b": 11.41, "c": 15.586, "beta": 100.6}, "sites": [["K", "8f", 0.0329, 0.1867, 0.3866], ["K", "8f", 0.2174, 0.4385, 0.1175], ["In", "8f", 0.1005, 0.1884, 0.656], ["In", "8f", 0.1477, 0.4368, 0.8438], ["Se", "4e", 0, 0.425, 0.25], ["Se", "4e", 0, 0.9499, 0.25], ["Se", "8f", 0.0493, 0.3126, 0.9466], ["Se", "8f", 0.2007, 0.0619, 0.5547], ["Se", "8f", 0.2372, 0.1881, 0.2497]]}}, "measured": ["Measured at an unlisted temperature: a = 11.414 Å, b = 11.410 Å, c = 15.586 Å and β = 100.60° (Hua Hsueh Hsueh Pao 58, 1005, 2000; COD 1526917). The relaxed volume is 15.2% larger. In the measured cell, the relaxed fractional coordinates put the farthest atom 0.35 Å from its measured place."], "notes_on_the_results": {"notes": ["Relaxed KInSe₂: space group C2/c, 32 atoms in the primitive cell, 35.92 Å³ per atom, 3.60 g/cm³", "Neighbours: K1 has 7 Se at 3.45 to 3.91 Å. K2 has 7 Se at 3.52 to 3.85 Å. In1 and In2 have 4 Se at 2.63 to 2.66 Å [InSe₄ tetrahedron, angles 103 to 116°]. Se1, Se2 and Se5 have 2 In at 2.63 to 2.65 Å (103 to 106° apart) and 4 K at 3.45 to 3.91 Å. Se3 and Se4 have 2 In at 2.65 to 2.66 Å (104 to 107° apart) and 3 K at 3.46 to 3.80 Å.", "Formation energy: −0.898 eV per atom, from bcc K (space group Im-3m), tetragonal In (space group I4/mmm) and trigonal Se (space group P3_121).", "Magnetism: no moments survive from a start with parallel spins.", "Band gap (RPBE): 1.49 eV, direct, at Γ."]}, "run_times": {"this_calculation": ["The learned potential PET-MAD, first guess at the structure, which DFT may not use (32 atoms): 15 s on 4 vCPUs (AMD EPYC).", "RPBE single point (32 atoms, 12 k-points, spin-polarised): 12 s on 16 vCPUs (AMD EPYC).", "RPBE relaxation, 3 runs (32 atoms): from 16 s (48 k-points, 2 steps) to 31 s (12 k-points, 8 steps) on 16 vCPUs, summing to 73 s.", "RPBE single point with band energies, 2 runs (32 atoms, 12 k-points): 18 s (bands at 32 k-points) and 34 s (bands at 11 k-points) on 16 vCPUs (AMD EPYC).", "Together these used 38 vCPU-minutes."]}}